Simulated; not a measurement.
{"formula": "RbReCl6", "space_group": "C2/c", "property": "magnetic ground state among collinear orders", "method": {"name": "r²SCAN+rVV10", "program": "dft", "known_error": "On oxides and halides that come out as metals without a U in our tests, it told rightly whether a magnet has a net moment or is an antiferromagnet in 25 of 44, and gave moments to 32 of 38 that have no magnetic order. Its competing phases and elements may have used any of our builds. Put on one zero, their energies agreed within 0.13 meV per atom in nine of ten, but about one magnetic run in fifty ended in another state."}, "notes": ["The moments are spins alone, and a site's is that within a sphere whose radius is about 0.4 of its atom's shortest bond. That holds only a third to three quarters of a 4d or 5d ion's spin.", "A label such as Cl3 counts that element's sites, in the structure's order.", "The values with spin–orbit coupling rest on a further run, with no atom moved and the spins started along c. All the others leave it out.", "The polarisation is averaged over about 0.1 eV.", "Without a U, r²SCAN+rVV10 can turn an insulating oxide or halide with moments into a metal.", "The magnetic orders were compared without spin–orbit coupling, which is strong on Re, and can change which is lowest.", "r²SCAN+rVV10 can give a metal moments that are too large, or that the real one lacks, and can choose the wrong order."], "caution": "Some of these results are doubtful; see the notes after them.", "structure": {"cell": {"a": 11.541, "b": 6.069, "c": 11.862, "beta": 101.61}, "sites": [["Rb", "4e", 0, 0.0983, 0.25], ["Re", "4c", 0.25, 0.25, 0], ["Cl", "8f", 0.0763, 0.3973, 0.8956], ["Cl", "8f", 0.1479, 0.0624, 0.5358], ["Cl", "8f", 0.2125, 0.4147, 0.1659]], "relaxed_in": "r²SCAN+rVV10", "starting_structure": "a calculated one from the Alexandria database"}, "values": {"magnetic_order": "ferromagnetic", "kind_of_order_is_decided_in_this_method": true, "net_moment_μB_per_formula_unit": 2.0, "magnetisation_T": 0.11, "site_moments_μB": {"Re": 1.25, "Cl3": 0.04}, "spin_polarisation_at_fermi_level_percent": 100, "whole_band_gap_of_the_insulating_spin_eV": 2.25, "with_spin_orbit": {"sizes_of_spin_moments_μB": {"Re": 1.2}, "net_spin_moment_μB_per_formula_unit": 1.94}, "without_it_on_the_same_k_points": {"sizes_of_spin_moments_μB": {"Re": 1.25}, "net_spin_moment_μB_per_formula_unit": 2.0}, "list_of_orders": [{"order": "parallel spins", "energy_meV_per_magnetic_atom": 0}, {"order": "spins opposed in none of the Re–Re pairs at 6.07 Å, half at 6.66 Å and half at 7.40 Å", "energy_meV_per_magnetic_atom": 4.5}, {"order": "spins opposed in none of the Re–Re pairs at 6.07 Å, all at 6.66 Å and all at 7.40 Å", "energy_meV_per_magnetic_atom": 8.8}, {"order": "spins opposed in half of the Re–Re pairs at 6.07 Å, 1/4 at 6.66 Å and none at 7.40 Å", "energy_meV_per_magnetic_atom": 18.8}, {"order": "spins opposed in all of the Re–Re pairs at 6.07 Å, half at 6.66 Å and none at 7.40 Å", "energy_meV_per_magnetic_atom": 33}]}, "ground_state": {"method": "r²SCAN+rVV10", "program": "dft", "energy_above_hull_meV_per_atom": 1}, "notes_on_the_results": {"notes": ["By their coarse meshes of k-points, the list's energies can be several meV off.", "This is the lowest state found from 17 collinear starts. The list's distances and energies, per Re, are from rougher runs with fewer k-points, on the structure relaxed from parallel spins. With the full k-points, and relaxed only where that promised a gain, the best other state of short period (spins opposed in none of the pairs at 6.07 Å, all at 6.66 Å and all at 7.40 Å) lies 7.8 meV per Re higher. An order that turns over less often, as with two layers up and two down, or unevenly, as with one spin in four, lies closer to parallel spins, at +4.1 meV per Re with the full k-points, but isn't counted as the best other state. The list leaves out further states, from +35 up.", "It is a half-metal, with its gap in the minority spin."]}}